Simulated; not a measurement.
{"material": "amorphous SiO₂/largely crystalline HfO₂ with an oxide layer of 75% Sr and 25% Li", "family": "dipole layers between amorphous silica and largely crystalline hafnia", "design": {"dopant": "Sr", "codopant": "Li", "share": 25}, "added_cations_1e14_per_cm2": {"Li": 1.81, "Sr": 5.44}, "method": "Learned potentials made this structure. NEP89 quenched the two films, and PET-MAD relaxed them, and then, with every mass set to 25 u, melted the middle of the stack at 5000 K, held it at 3200 K for 4.5 ps, cooled it to 1400 K in 9 ps and then to 100 K, and relaxed it. r²SCAN at 500 eV (PAW, Γ point, dipole correction) then relaxed it for up to 12 steps, towards 0.12 eV/Å. Atoms tagged 0 stayed where the potentials put them, and those tagged 2 moved as one body. The undoped stacks' and crystalline oxides' values were calculated beforehand in the DFT code, with the same PAW files. A threshold shift is the vacuum step of a blank, which is the same stack with a layer of HfO₂, less this stack's.", "check_against_measurements": "This method missed its check: for six elements, differences between mean shifts were 0.32 V off, where 0.25 was allowed and predicting no change gives 0.44. That supports a large change's direction, and not its size. The other quantities are unchecked. No measured shift was compared for Li. Measured with Sr alone, in other stacks: the most negative of five caps of unknown dose (Kirsch et al., Applied Physics Letters, 2008), whose shifts were 0.25 to 0.6 V in size (Sivasubramani et al., VLSI Symposium 2007).", "limits": "There is no silicon channel, gate metal or fixed charge, and the layer was put at the interface by hand. The potentials have no explicit long-range electrostatics. PET-MAD's energies favour large dipoles more than r²SCAN's do, so it probably exaggerates differences between layers. The slab's free faces can set its gap. The melt's height is fixed by an assumed volume for each oxide, which the added thickness mostly repeats.", "note": "This is one small glass. Its step scatters from glass to glass by 0.6 to 1.2 V, depending on the layer, so only the mean of many is a prediction. A state's shares are as the DFT code divides it among the atoms, and another division would give other shares.", "zero_of_the_shifts": "The blank only adds HfO₂ to HfO₂, which should shift nothing, yet its vacuum step lies 0.26 ± 0.05 V from that of the stack with no layer, for an unknown cause. So the zero of these shifts is unsure by about that much, and those from the blank were mostly more negative than the measured ones.", "threshold_shift_of_all_cells_V": {"mean": -1.219, "standard_error": 0.075, "cells": 128, "mean_from_the_stack_with_no_layer": -0.954}, "r2SCAN": {"vacuum_step_hafnia_less_silica_eV": -0.432, "slab_gap_eV": 4.284, "highest_filled_state_shares": {"Si": 0.05, "O": 0.94, "Hf": 0.01, "Sr": 0.01, "Li": 0.0}, "lowest_empty_state_shares": {"Si": 0.0, "O": 0.41, "Hf": 0.59, "Sr": 0.0, "Li": 0.0}, "threshold_shift_V": -0.941, "largest_force_left_eV_per_angstrom": 0.099, "dopants": {"Li": {"effective_coordination_number": 2.93, "oxygen_bond_angstrom": 1.942, "share_of_its_oxygens_on_Si": 0.17, "share_of_its_oxygens_on_Hf": 0.83}, "Sr": {"effective_coordination_number": 5.53, "oxygen_bond_angstrom": 2.537, "share_of_its_oxygens_on_Si": 0.54, "share_of_its_oxygens_on_Hf": 0.54}}, "Si_O_Si_bridges": 44, "oxygens_on_one_Si": 8, "O_O_bonds": 0}, "structure_from_the_learned_potentials": {"cell_angstrom": [10.5, 10.5, 29.0], "elements": "Si Si Si O Si O Si O O O O Si Si Si Si O O Si O Si Si O O Si O Si O O Si O O Si O Si O Si Si O Si Si Si O O O O O O O O Si O O O O Si O O O O O O O O O O O O O O O O O O Hf Hf O O O O O O O O O Hf O O O O O O O O Hf O O O Hf O Hf O O Hf O Hf Hf Hf O O O Hf O O Hf Hf O O Hf O O Hf Hf O O O Hf Hf O O Hf Hf O Hf O O O O Hf Hf O O Hf O O Sr Sr O O O Sr Sr Li Sr O Sr O O O Li", "tags": "101111000111011101011101101001101000010001110000010101001001000001010111211112112111222122212111221211221122222222112222112121111211212112121221111111111111111", "positions_angstrom": [[2.752, 6.982, 11.673], [4.583, 10.281, 6.345], [5.392, 5.903, 11.154], [1.592, 2.585, 12.085], [7.366, 3.488, 14.599], [8.384, 4.076, 10.318], [7.96, 3.932, 8.731], [3.571, 0.845, 5.587], [2.392, 4.998, 7.849], [0.964, 6.6, 15.154], [5.844, 6.825, 9.922], [8.651, 7.734, 12.207], [2.43, 1.911, 6.104], [2.681, 1.568, 11.58], [4.999, 3.042, 10.614], [2.856, 0.942, 10.08], [4.439, 0.126, 7.948], [0.5, 6.038, 13.68], [9.932, 1.533, 7.604], [7.489, 3.853, 11.655], [9.93, 10.042, 10.809], [4.315, 6.629, 12.186], [4.771, 2.489, 9.126], [1.692, 9.84, 12.678], [4.593, 4.605, 10.573], [3.667, 1.329, 8.75], [2.923, 6.674, 10.089], [2.744, 3.464, 5.676], [8.448, 7.494, 6.902], [7.244, 5.009, 15.112], [3.01, 0.314, 12.603], [3.612, 7.319, 6.632], [1.778, 6.025, 12.559], [7.721, 10.218, 6.164], [0.664, 5.128, 5.984], [2.115, 6.365, 8.681], [6.062, 6.389, 8.371], [6.481, 2.7, 11.113], [2.249, 4.91, 6.224], [8.604, 1.15, 8.457], [9.87, 1.815, 6.0], [6.586, 5.186, 11.995], [0.176, 8.868, 9.982], [8.954, 7.012, 10.73], [9.361, 3.34, 5.662], [0.924, 1.578, 5.535], [7.606, 2.42, 8.272], [9.434, 7.773, 8.18], [8.337, 8.736, 5.862], [10.025, 7.429, 9.6], [4.711, 6.505, 7.511], [4.107, 2.394, 11.798], [7.852, 10.403, 7.776], [0.68, 0.162, 11.646], [9.651, 4.77, 6.406], [9.295, 4.494, 7.979], [0.626, 6.293, 9.315], [6.132, 10.405, 5.818], [3.072, 6.178, 5.576], [9.859, 7.078, 13.16], [4.128, 8.732, 6.046], [7.008, 7.414, 7.596], [8.808, 6.131, 6.072], [6.715, 4.896, 8.36], [2.352, 7.602, 7.642], [8.414, 8.004, 16.595], [8.712, 0.802, 5.42], [2.274, 8.458, 12.049], [2.51, 1.845, 7.731], [9.131, 0.677, 9.94], [7.22, 7.614, 12.803], [0.21, 4.504, 13.965], [8.683, 1.778, 23.506], [1.389, 6.958, 19.635], [6.22, 0.22, 19.48], [0.287, 7.034, 17.929], [2.693, 5.782, 18.732], [8.653, 3.529, 21.552], [2.33, 0.253, 17.858], [0.311, 1.658, 16.553], [0.998, 8.764, 23.58], [10.303, 8.66, 19.998], [10.425, 1.7, 19.878], [0.085, 5.336, 19.99], [4.808, 5.266, 22.036], [8.687, 8.77, 23.516], [8.65, 0.017, 21.56], [5.89, 2.851, 14.535], [5.927, 3.52, 21.74], [3.437, 1.771, 23.518], [8.656, 7.028, 21.55], [2.23, 8.806, 19.508], [0.683, 7.022, 21.751], [0.39, 3.605, 19.078], [3.714, 5.362, 15.474], [7.804, 6.385, 18.822], [3.439, 8.761, 23.506], [7.397, 7.019, 23.132], [9.145, 3.444, 18.169], [10.063, 5.274, 22.037], [5.596, 9.087, 15.107], [5.103, 5.249, 19.855], [7.392, 3.524, 23.132], [3.404, 7.0, 21.558], [6.019, 7.028, 19.339], [0.81, 10.426, 19.316], [10.063, 8.769, 22.049], [3.398, 0.023, 21.561], [3.398, 3.51, 21.552], [3.437, 5.257, 23.512], [10.064, 1.772, 22.044], [0.996, 1.772, 23.574], [0.994, 5.272, 23.57], [7.395, 0.021, 23.14], [3.682, 9.072, 18.113], [5.255, 10.386, 17.74], [0.675, 3.522, 21.754], [2.148, 0.018, 23.15], [6.248, 8.767, 23.564], [0.676, 0.019, 21.766], [4.005, 3.536, 19.312], [2.316, 5.985, 16.655], [6.242, 5.27, 23.561], [9.885, 10.102, 17.984], [8.684, 5.278, 23.503], [6.716, 9.192, 16.65], [2.236, 2.209, 16.92], [4.122, 3.16, 17.427], [4.956, 1.838, 19.926], [2.147, 7.014, 23.143], [8.983, 7.963, 18.53], [7.294, 9.007, 18.968], [4.806, 1.771, 22.042], [8.507, 2.763, 15.526], [6.244, 1.777, 23.565], [7.596, 1.417, 18.877], [4.921, 8.791, 19.923], [4.815, 8.765, 22.04], [8.895, 1.528, 17.238], [5.922, 0.021, 21.756], [7.714, 0.308, 16.224], [2.147, 3.518, 23.141], [5.929, 7.016, 21.741], [1.221, 4.166, 17.154], [0.001, 2.096, 13.958], [5.737, 6.785, 14.426], [2.201, 2.718, 19.118], [2.817, 2.138, 15.078], [2.696, 7.986, 16.802], [4.796, 0.739, 14.389], [2.978, 3.998, 13.535], [4.934, 3.882, 15.934], [9.294, 5.195, 16.383], [5.308, 7.629, 17.608], [0.415, 8.896, 16.014], [8.974, 9.343, 11.908], [1.026, 9.92, 14.084], [8.13, 3.375, 13.051], [7.932, 3.131, 19.709]]}, "structure_after_r2SCAN": {"cell_angstrom": [10.5, 10.5, 29.0], "elements": "Si Si Si O Si O Si O O O O Si Si Si Si O O Si O Si Si O O Si O Si O O Si O O Si O Si O Si Si O Si Si Si O O O O O O O O Si O O O O Si O O O O O O O O O O O O O O O O O O Hf Hf O O O O O O O O O Hf O O O O O O O O Hf O O O Hf O Hf O O Hf O Hf Hf Hf O O O Hf O O Hf Hf O O Hf O O Hf Hf O O O Hf Hf O O Hf Hf O Hf O O O O Hf Hf O O Hf O O Sr Sr O O O Sr Sr Li Sr O Sr O O O Li", "tags": "101111000111011101011101101001101000010001110000010101001001000001010111211112112111222122212111221211221122222222112222112121111211212112121221111111111111111", "positions_angstrom": [[2.81, 7.051, 11.633], [4.583, 10.281, 6.345], [5.44, 5.936, 11.159], [1.666, 2.666, 12.063], [7.502, 3.662, 14.578], [8.424, 4.093, 10.298], [7.96, 3.932, 8.731], [3.571, 0.845, 5.587], [2.392, 4.998, 7.849], [1.116, 6.776, 15.103], [5.866, 6.847, 9.91], [8.707, 7.775, 12.205], [2.43, 1.911, 6.104], [2.728, 1.613, 11.582], [5.044, 3.06, 10.605], [2.89, 0.95, 10.094], [4.439, 0.126, 7.948], [0.598, 6.156, 13.675], [9.932, 1.533, 7.604], [7.545, 3.899, 11.646], [9.964, 10.076, 10.786], [4.363, 6.689, 12.161], [4.771, 2.489, 9.126], [1.717, 9.898, 12.61], [4.637, 4.625, 10.59], [3.667, 1.329, 8.75], [2.954, 6.684, 10.06], [2.744, 3.464, 5.676], [8.448, 7.494, 6.902], [7.357, 5.19, 15.068], [3.037, 0.368, 12.612], [3.612, 7.319, 6.632], [1.833, 6.113, 12.52], [7.721, 10.218, 6.164], [0.664, 5.128, 5.984], [2.115, 6.365, 8.681], [6.062, 6.389, 8.371], [6.532, 2.74, 11.108], [2.249, 4.91, 6.224], [8.604, 1.15, 8.457], [9.87, 1.815, 6.0], [6.638, 5.222, 11.975], [0.192, 8.902, 9.941], [8.992, 7.04, 10.734], [9.361, 3.34, 5.662], [0.924, 1.578, 5.535], [7.606, 2.42, 8.272], [9.434, 7.773, 8.18], [8.337, 8.736, 5.862], [10.046, 7.454, 9.597], [4.711, 6.505, 7.511], [4.179, 2.394, 11.796], [7.852, 10.403, 7.776], [0.738, 0.224, 11.551], [9.651, 4.77, 6.406], [9.295, 4.494, 7.979], [0.634, 6.304, 9.317], [6.132, 10.405, 5.818], [3.072, 6.178, 5.576], [9.919, 7.142, 13.151], [4.128, 8.732, 6.046], [7.008, 7.414, 7.596], [8.808, 6.131, 6.072], [6.715, 4.896, 8.36], [2.352, 7.602, 7.642], [8.665, 8.227, 16.555], [8.712, 0.802, 5.42], [2.332, 8.538, 11.961], [2.51, 1.845, 7.731], [9.122, 0.694, 9.936], [7.268, 7.63, 12.766], [0.32, 4.629, 13.997], [8.924, 2.049, 23.42], [1.641, 7.197, 19.579], [6.422, 0.472, 19.406], [0.541, 7.272, 17.865], [2.909, 5.971, 18.674], [8.893, 3.8, 21.465], [2.56, 0.471, 17.756], [0.523, 1.884, 16.474], [1.239, 9.035, 23.493], [10.562, 8.907, 19.922], [10.66, 1.942, 19.786], [0.312, 5.601, 19.91], [5.048, 5.538, 21.95], [8.927, 9.042, 23.429], [8.891, 0.289, 21.473], [6.034, 3.016, 14.488], [6.168, 3.791, 21.653], [3.678, 2.042, 23.432], [8.896, 7.3, 21.464], [2.482, 9.039, 19.404], [0.923, 7.294, 21.664], [0.622, 3.857, 19.02], [3.849, 5.526, 15.377], [8.042, 6.611, 18.753], [3.679, 9.033, 23.42], [7.637, 7.291, 23.046], [9.38, 3.679, 18.126], [10.303, 5.546, 21.951], [5.84, 9.313, 15.046], [5.334, 5.515, 19.773], [7.632, 3.795, 23.046], [3.644, 7.271, 21.472], [6.267, 7.276, 19.271], [1.065, 10.67, 19.259], [10.304, 9.041, 21.962], [3.638, 0.294, 21.475], [3.639, 3.782, 21.466], [3.677, 5.529, 23.426], [10.304, 2.043, 21.958], [1.237, 2.044, 23.488], [1.234, 5.544, 23.484], [7.635, 0.293, 23.054], [3.925, 9.293, 18.011], [5.497, 10.617, 17.648], [0.916, 3.793, 21.667], [2.388, 0.289, 23.063], [6.488, 9.039, 23.477], [0.917, 0.291, 21.68], [4.216, 3.801, 19.225], [2.487, 6.172, 16.593], [6.482, 5.542, 23.475], [10.128, 10.355, 17.943], [8.924, 5.55, 23.416], [6.973, 9.429, 16.578], [2.449, 2.419, 16.852], [4.323, 3.402, 17.347], [5.189, 2.106, 19.837], [2.387, 7.285, 23.056], [9.216, 8.202, 18.489], [7.534, 9.247, 18.91], [5.047, 2.043, 21.955], [8.646, 2.985, 15.527], [6.485, 2.048, 23.479], [7.815, 1.652, 18.819], [5.156, 9.055, 19.831], [5.055, 9.037, 21.953], [9.127, 1.74, 17.215], [6.163, 0.292, 21.669], [8.003, 0.513, 16.147], [2.388, 3.789, 23.054], [6.169, 7.288, 21.655], [1.418, 4.381, 17.09], [0.076, 2.227, 13.947], [5.802, 6.977, 14.485], [2.426, 2.942, 19.042], [3.02, 2.282, 15.013], [2.953, 8.167, 16.714], [4.972, 0.908, 14.262], [3.096, 4.121, 13.478], [5.119, 4.089, 15.852], [9.419, 5.42, 16.358], [5.561, 7.854, 17.53], [0.663, 9.106, 16.027], [9.034, 9.377, 11.9], [0.975, 9.985, 13.975], [8.246, 3.475, 13.025], [8.15, 3.389, 19.632]]}, "run_times": ["melt and quench of 2 cells with the learned potential PET-MAD, 64 runs (159 atoms): 2,457 to 6,247 s each on 4 vCPUs (AMD EPYC, Intel Xeon).", "r²SCAN relaxation, 128 runs (159 atoms): 148 to 805 s each on 16 vCPUs (AMD EPYC, Intel Xeon).", "HSE06 single point, 4 runs (159 atoms): 485 to 818 s each on 16 vCPUs (AMD EPYC, Intel Xeon)."]}